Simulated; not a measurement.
{"material": "amorphous Ti₀.₇Zr₀.₃O₂ on 4H-SiC", "family": "amorphous insulators on GaN and silicon carbide", "design": {"channel": "4H-SiC", "host": "Ti", "guest": "Zr", "share": 0.3, "nitrogen": 0}, "what": "one cell of amorphous Ti₀.₇Zr₀.₃O₂", "formula": "Ti24Zr10O68", "method": "Quenched from the melt with the learned potential PET-MAD, which also gave the vibrations, and relaxed with its cell in r²SCAN (our DFT code). The gap with vibrations is from one snapshot, so its difference from the gap at rest is noisy. A gap is at Γ. It passes over one filled level for every 20 anions, and up to as many empty ones that are spread over fewer than ten atoms. The number of empty levels that are passed over is 0 in r²SCAN, 0 in HSE06, and in dielectric-dependent PBE0 0 at rest and 1 in the snapshot. So those four gaps may not all end on the same level. With no empty level passed over in each, and the same filled ones, the gaps would be 3.38, 4.58, 4.98 and 4.54 eV. Our DFT code is version 0.2.0, and VASP is version 6.6.1, in our patched build r10. PET-MAD gives forces in two ways, as the gradient of its energy and by a quicker direct prediction, which needn't agree with it. This cell was quenched with the gradient, and the glasses in the method's own check against measurements with the direct forces. The optical permittivity is from r²SCAN in VASP.", "check_against_measurements": {"summary": "Barriers for holes were compared with 18 photoemission values from three groups, mostly of simple oxides on GaN. A change of insulator within one group's values was 0.63 eV off, against 1.03 eV for predicting no change, but among the metal oxides alone it was hardly better than predicting no change. Barriers for electrons failed the same check (1.6 eV off, no better than no change), and oxynitrides, the interface's own dipole and the other properties are unchecked.", "properties": {"barrier for holes": {"bar": "missed, with an error in a change of 0.63 eV, where 0.5 was allowed and predicting no change gives 1.03", "least_change_taken_as_resolved": "0.65 eV"}}, "failed": {"barrier for electrons": "an error in a change of 1.63 eV, against a bar of 0.50 and 1.60 for predicting no change"}}, "known_limit": "Against 12 measured cases on GaN and SiC, ten of this method's conduction edges were within about 0.8 eV, as often high as low. MgO's was about 3 eV too low, and that of an oxide of Al and Ti 1.5 eV too high. So a change in the barrier for electrons between insulators was no better than predicting none.", "caveats": ["By our own rule, a cell is partly crystallised if its cations' strongest Bragg peak is over half a perfect crystal's. Glassy ones have 0.15 to 0.4 of it, and some lie between.", "The hybrid's gaps of these glasses can miss those of real films by about 2 eV either way. Silica's is 9.9 eV against a measured 8.9 (Afanas'ev and Stesmans, 2000), and MgO's barriers on GaN are 2.3 eV for holes and 0.1 for electrons, against a measured 1.2 and 2.8 (Supardan and colleagues, 2019)."], "quench_ps": 14.1, "partly_crystallised": false, "density_g_cm3": 3.979, "optical_permittivity_zz": 4.714, "gap_ev": {"r2scan": 3.383, "hse06": 4.576, "dielectric_dependent_pbe0": 4.981, "dielectric_dependent_pbe0_with_vibrations": 4.731}, "cations": {"Ti": {"anions_around": 5.167, "median_bond_angstrom": 1.893}, "Zr": {"anions_around": 6.7, "median_bond_angstrom": 2.154}}, "largest_force_left_ev_angstrom": 0.035, "structure_from_learned_potential": {"lattice_angstrom": [[10.955, 0.0, 0.0], [0.0, 10.955, 0.0], [0.0, 0.0, 10.955]], "sites_fractional": [["O", 0.3992, 0.4569, 0.4105], ["Ti", 0.6259, 0.122, 0.3884], ["Ti", 0.5308, 0.6728, 0.6276], ["O", 0.985, 0.1886, 0.9371], ["Ti", 0.525, 0.1273, 0.8453], ["O", 0.1762, 0.4709, 0.4478], ["O", 0.8444, 0.7966, 0.9608], ["Ti", 0.689, 0.4893, 0.0882], ["O", 0.0525, 0.4553, 0.8974], ["O", 0.3796, 0.3189, 0.144], ["Ti", 0.2649, 0.1878, 0.145], ["O", 0.3394, 0.5733, 0.1802], ["O", 0.8336, 0.313, 0.7286], ["O", 0.5881, 0.279, 0.8121], ["O", 0.557, 0.8404, 0.265], ["Ti", 0.2191, 0.4259, 0.9343], ["O", 0.1865, 0.8098, 0.9346], ["O", 0.163, 0.3852, 0.0941], ["Ti", 0.2513, 0.8336, 0.3067], ["O", 0.0097, 0.9112, 0.0514], ["O", 0.7551, 0.7927, 0.7206], ["Ti", 0.8988, 0.71, 0.6786], ["O", 0.3843, 0.0881, 0.1825], ["O", 0.0476, 0.2616, 0.6844], ["O", 0.6017, 0.4993, 0.6476], ["O", 0.3606, 0.7283, 0.3644], ["O", 0.097, 0.7643, 0.2881], ["O", 0.4926, 0.8321, 0.5709], ["O", 0.889, 0.6297, 0.3877], ["O", 0.5931, 0.523, 0.9434], ["Ti", 0.028, 0.7674, 0.955], ["Zr", 0.5044, 0.9535, 0.1033], ["Zr", 0.9707, 0.4469, 0.08], ["O", 0.5972, 0.595, 0.2152], ["O", 0.9377, 0.8178, 0.5505], ["O", 0.253, 0.9675, 0.4073], ["O", 0.6896, 0.4544, 0.4085], ["Zr", 0.9938, 0.4435, 0.7157], ["O", 0.6128, 0.0796, 0.2264], ["Ti", 0.9788, 0.1264, 0.7804], ["O", 0.508, 0.0205, 0.4537], ["O", 0.3859, 0.1047, 0.7308], ["O", 0.2304, 0.1375, 0.5479], ["O", 0.3389, 0.8504, 0.1698], ["O", 0.6779, 0.9295, 0.024], ["Zr", 0.256, 0.4401, 0.2729], ["Ti", 0.4684, 0.6357, 0.9256], ["O", 0.006, 0.7435, 0.7919], ["O", 0.7977, 0.1679, 0.3776], ["Ti", 0.5264, 0.2286, 0.1648], ["Ti", 0.0098, 0.5235, 0.4471], ["O", 0.1958, 0.434, 0.6993], ["Ti", 0.8942, 0.9571, 0.4869], ["Zr", 0.2645, 0.9529, 0.8593], ["O", 0.5307, 0.2544, 0.3485], ["Ti", 0.1495, 0.1291, 0.4003], ["O", 0.8797, 0.998, 0.8333], ["O", 0.6414, 0.3468, 0.1423], ["Zr", 0.5457, 0.3725, 0.5003], ["Zr", 0.6982, 0.4241, 0.7982], ["O", 0.5193, 0.7092, 0.7886], ["O", 0.2039, 0.0814, 0.012], ["O", 0.9024, 0.0782, 0.6095], ["O", 0.5393, 0.1473, 0.0162], ["Zr", 0.3583, 0.9858, 0.5729], ["Ti", 0.9276, 0.1705, 0.2695], ["O", 0.0057, 0.0094, 0.3786], ["O", 0.8416, 0.5531, 0.7384], ["Ti", 0.4472, 0.6929, 0.2142], ["O", 0.1337, 0.0716, 0.779], ["Ti", 0.8289, 0.8999, 0.0978], ["Ti", 0.7191, 0.5932, 0.3416], ["O", 0.2804, 0.2851, 0.8836], ["Ti", 0.3004, 0.4778, 0.5642], ["Ti", 0.0383, 0.0773, 0.0504], ["Ti", 0.5888, 0.8572, 0.4271], ["O", 0.4905, 0.743, 0.0478], ["O", 0.4291, 0.9679, 0.9325], ["O", 0.9214, 0.4119, 0.5243], ["O", 0.0151, 0.6401, 0.0674], ["Ti", 0.747, 0.9042, 0.8452], ["O", 0.0178, 0.2287, 0.4202], ["O", 0.2427, 0.2484, 0.3144], ["Zr", 0.2406, 0.2419, 0.7061], ["O", 0.3807, 0.6144, 0.6071], ["O", 0.2825, 0.8827, 0.6917], ["O", 0.6594, 0.2307, 0.545], ["O", 0.3856, 0.337, 0.6097], ["Ti", 0.9705, 0.6798, 0.2354], ["O", 0.0294, 0.5959, 0.5978], ["O", 0.0973, 0.1313, 0.2031], ["O", 0.8762, 0.064, 0.1451], ["O", 0.325, 0.5509, 0.917], ["O", 0.8413, 0.7942, 0.2215], ["O", 0.6398, 0.6919, 0.4628], ["O", 0.9214, 0.3072, 0.1855], ["Zr", 0.8501, 0.2431, 0.5462], ["O", 0.7298, 0.9462, 0.4359], ["O", 0.0566, 0.5163, 0.2649], ["O", 0.8226, 0.5433, 0.1829], ["O", 0.6338, 0.0206, 0.792], ["O", 0.8077, 0.4375, 0.9723]]}, "structure_after_r2scan": {"lattice_angstrom": [[10.832, -0.031, -0.015], [-0.031, 11.169, 0.034], [-0.015, 0.034, 10.862]], "sites_fractional": [["O", 0.3995, 0.4566, 0.4106], ["Ti", 0.6258, 0.1256, 0.3925], ["Ti", 0.5235, 0.6718, 0.6217], ["O", 0.9872, 0.1863, 0.938], ["Ti", 0.5311, 0.1291, 0.8446], ["O", 0.1751, 0.4638, 0.4463], ["O", 0.843, 0.7974, 0.9628], ["Ti", 0.6852, 0.4912, 0.0879], ["O", 0.0465, 0.4539, 0.8968], ["O", 0.3792, 0.317, 0.1416], ["Ti", 0.2645, 0.1876, 0.1412], ["O", 0.3406, 0.572, 0.1793], ["O", 0.8291, 0.3208, 0.726], ["O", 0.588, 0.2804, 0.8098], ["O", 0.5574, 0.8426, 0.2655], ["Ti", 0.2163, 0.426, 0.9289], ["O", 0.1877, 0.8138, 0.9375], ["O", 0.1618, 0.3909, 0.0918], ["Ti", 0.2509, 0.8349, 0.3077], ["O", 0.0093, 0.9078, 0.0581], ["O", 0.763, 0.7982, 0.7198], ["Ti", 0.9013, 0.7078, 0.677], ["O", 0.3832, 0.0899, 0.1829], ["O", 0.0423, 0.2593, 0.6836], ["O", 0.5945, 0.4995, 0.6449], ["O", 0.3575, 0.7274, 0.3624], ["O", 0.0963, 0.7632, 0.2891], ["O", 0.4885, 0.829, 0.5667], ["O", 0.8874, 0.6286, 0.3893], ["O", 0.5884, 0.5253, 0.9423], ["Ti", 0.0283, 0.768, 0.9566], ["Zr", 0.5058, 0.9573, 0.1065], ["Zr", 0.9688, 0.449, 0.081], ["O", 0.5965, 0.6014, 0.2126], ["O", 0.9491, 0.8171, 0.5521], ["O", 0.2573, 0.9675, 0.4078], ["O", 0.6859, 0.4574, 0.4057], ["Zr", 0.99, 0.4424, 0.7144], ["O", 0.6129, 0.0821, 0.2287], ["Ti", 0.9827, 0.1236, 0.7814], ["O", 0.5151, 0.0191, 0.4605], ["O", 0.3894, 0.1066, 0.7312], ["O", 0.2325, 0.1371, 0.5471], ["O", 0.3382, 0.8525, 0.1691], ["O", 0.6781, 0.9301, 0.0255], ["Zr", 0.2568, 0.4373, 0.2705], ["Ti", 0.465, 0.6374, 0.9208], ["O", 0.0086, 0.7339, 0.7943], ["O", 0.7985, 0.1679, 0.3796], ["Ti", 0.5273, 0.229, 0.1653], ["Ti", 0.0094, 0.5225, 0.4458], ["O", 0.1938, 0.4289, 0.7026], ["Ti", 0.9, 0.9548, 0.4929], ["Zr", 0.2672, 0.9547, 0.8622], ["O", 0.5273, 0.2527, 0.3497], ["Ti", 0.152, 0.1269, 0.3987], ["O", 0.8904, 0.9933, 0.8424], ["O", 0.6379, 0.3507, 0.1448], ["Zr", 0.5454, 0.3721, 0.5004], ["Zr", 0.6931, 0.4283, 0.7966], ["O", 0.5226, 0.7091, 0.7836], ["O", 0.2037, 0.0779, 0.0124], ["O", 0.901, 0.0758, 0.6142], ["O", 0.5426, 0.1491, 0.0162], ["Zr", 0.3602, 0.9873, 0.5738], ["Ti", 0.927, 0.1724, 0.2687], ["O", 0.009, 0.009, 0.3813], ["O", 0.8382, 0.5544, 0.7343], ["Ti", 0.4436, 0.6945, 0.2097], ["O", 0.1391, 0.0742, 0.7773], ["Ti", 0.8288, 0.8986, 0.1024], ["Ti", 0.7169, 0.5953, 0.3413], ["O", 0.2768, 0.2842, 0.8855], ["Ti", 0.2979, 0.4759, 0.5648], ["Ti", 0.0353, 0.0723, 0.0506], ["Ti", 0.5932, 0.8577, 0.4278], ["O", 0.4861, 0.7428, 0.0429], ["O", 0.4339, 0.9699, 0.9334], ["O", 0.9217, 0.4092, 0.5198], ["O", 0.0147, 0.6408, 0.0663], ["Ti", 0.7519, 0.9044, 0.8464], ["O", 0.0189, 0.2251, 0.4204], ["O", 0.241, 0.2494, 0.3116], ["Zr", 0.2418, 0.241, 0.7066], ["O", 0.3701, 0.6149, 0.6078], ["O", 0.2841, 0.8862, 0.6945], ["O", 0.6606, 0.2328, 0.5448], ["O", 0.3838, 0.3365, 0.61], ["Ti", 0.9701, 0.6785, 0.235], ["O", 0.0318, 0.5916, 0.5974], ["O", 0.0966, 0.1311, 0.2013], ["O", 0.8756, 0.0616, 0.1479], ["O", 0.3212, 0.5514, 0.9115], ["O", 0.8383, 0.789, 0.2223], ["O", 0.6383, 0.6927, 0.4636], ["O", 0.9206, 0.3066, 0.1834], ["Zr", 0.8551, 0.2412, 0.5494], ["O", 0.7371, 0.9431, 0.4365], ["O", 0.0555, 0.5179, 0.2639], ["O", 0.8211, 0.5433, 0.1827], ["O", 0.6427, 0.0247, 0.7929], ["O", 0.8038, 0.4401, 0.9721]]}, "run_times": ["r²SCAN and HSE06 on the channel's crystal in our DFT code (8 atoms): 8 s on 16 vCPUs (Intel Xeon).", "melt and quench of the insulator on the channel with PET-MAD, 10 runs (279 atoms): 669 to 2,172 s each on 16 vCPUs (AMD EPYC, Intel Xeon).", "r²SCAN relaxation of the stack in our DFT code, 10 runs (375 atoms): 197 to 633 s each on 16 vCPUs (AMD EPYC, Intel Xeon).", "melt, quench and vibrations of the glass with PET-MAD, on its energy's gradient, 6 runs (102 atoms): 3,363 to 4,327 s each on 4 vCPUs (AMD EPYC).", "r²SCAN relaxation of the glass in our DFT code, 6 runs (102 atoms): 132 to 402 s each on 16 vCPUs (AMD EPYC).", "levels of the glass in our DFT code, once with HSE06 and twice with dielectric-dependent PBE0, 6 runs (102 atoms): 235 to 548 s each on 16 vCPUs (AMD EPYC)."]}